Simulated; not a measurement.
{"formula": "LiGaF4", "space_group": "Cmmm", "property": "refractive index and optical absorption", "method": {"name": "r²SCAN by independent particles, moved to HSE06's gap, without excitons, local fields, phonons or spin–orbit coupling", "program": "dft", "known_error": "In our tests on 54 crystals with direct gaps over 1.2 eV, it missed the refractive index measured below the gap by 3% on average, while Abbe numbers were about a quarter too high, and absorption near the edge was often only half the measured."}, "notes": ["The onsets rest on HSE06's gap, which is too narrow in such halides, and leave out excitons, which lower a real edge and so take back part of that error. In our tests on five, that gap lay from 1.5 eV under the measured edge of absorption to 0.3 above it.", "The remaining notes are on the crystal's structure and ground state.", "The gap of a halide in r²SCAN is typically 25 to 35% too narrow, by our tests."], "values": {"refractive_index_at_long_wavelengths": 1.44, "electronic_permittivity": 2.07, "refractive_index_at_589_nm": 1.45, "refractive_index_at_589_nm_by_polarisation": {"along a": 1.45, "along b": 1.43, "along c": 1.46}, "birefringence_at_long_wavelengths": 0.03, "birefringence_at_589_nm": 0.031, "abbe_number": 110, "onset_of_direct_absorption_at_1_per_μm_eV": 8.48, "onset_above_band_gap_eV": 0.32, "onset_of_direct_absorption_at_10_per_μm_eV": 8.93, "direct_absorption_at_589_nm_per_μm": 0, "efficiency_of_an_ideal_solar_cell_0.5_μm_thick_by_direct_absorption_percent": 0.0}, "structure": {"cell": {"a": 6.279, "b": 6.667, "c": 2.981}, "sites": [["Li", "2a", 0, 0, 0], ["Ga", "2c", 0.5, 0, 0.5], ["F", "4h", 0.2085, 0, 0.5], ["F", "4i", 0, 0.3125, 0]], "relaxed_in": "r²SCAN", "starting_structure": "a calculated one, made by putting other elements into a structure from the Materials Project or the Crystallography Open Database and relaxing it with the learned potential PET-OMat"}, "ground_state": {"method": "r²SCAN", "program": "dft", "energy_above_hull_meV_per_atom": 8, "magnetic_order": "none"}, "notes_on_the_results": {"notes": ["Every transition is moved up by 1.55 eV, which makes the least direct gap 8.16 eV, as in HSE06. That is also its band gap.", "The transition across r²SCAN's least direct gap, at Γ, is forbidden or nearly so: its Kane energy 2|p|²/m is under 0.01 eV. The first transition at that point whose mean Kane energy is 1 eV or more lies 0.29 eV higher.", "Direct absorption that is under 1 per μm, but can still matter in a thick piece, begins at the least direct gap of 8.16 eV.", "Some polarisation reaches 1 per μm at 8.44 eV, and at 8.72 eV all of them do, a spread of 0.27 eV. By axis, it is first reached at 8.72 eV along a, 8.44 eV along b and 8.64 eV along c.", "Up to 15 eV, the mean ε₂, smoothed by 0.1 eV, has peaks of 1.2 at 13.0 eV and 1.5 at 14.0 eV.", "The remaining notes are on the crystal's structure and ground state.", "The crystal lies 8 meV per atom above another structure of this formula, one built by analogy with a form of LiCuF₄, in space group P2_1/c."]}, "run_times": {"this_property": ["HSE06 single point with band energies (6 atoms, 105 k-points, bands at 5 k-points): 7 s on 16 vCPUs (AMD EPYC).", "r²SCAN single point with independent-particle optics (6 atoms, 252 k-points, 63-point k-mesh for the optics, 40 bands, k·p interpolation between the k-points): 79 s on 4 vCPUs (Intel Xeon).", "r²SCAN single point with independent-particle optics (6 atoms, 252 k-points, 1 k-point for the optics, 13 empty bands): 8 s on 4 vCPUs (Intel Xeon).", "Together these used 7.7 vCPU-minutes."]}}